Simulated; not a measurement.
{"formula": "K2MnBr4Cl2", "space_group": "I4/mmm", "property": "magnetic ordering temperature, exchange couplings and magnons", "method": {"name": "r²SCAN+U+rVV10 (U = 1.7 eV on Mn) fit to collinear orders' energies, with a classical Monte Carlo", "program": "The DFT code and UppASD 6.0.2", "known_error": "On oxides and fluorides with a U it was mostly too low, and came within a quarter of the measured ordering temperature for 7 of 9 in our first test but only 1 of 11 in a second, where it gave 0.1 to 2 times the measured one, and it was far too high for a ferromagnetic iodide."}, "notes": ["The couplings are from the energies of collinear orders, with the relaxed crystal held. 10 runs were made, in cells of up to 36 atoms. The k-meshes have 16 to 36 points.", "The Curie–Weiss temperature is much rougher than an ordering temperature, and can have the wrong sign where couplings compete.", "With the same couplings, quantum spins S would have mean-field and Curie–Weiss temperatures (S + 1)/S times as large as these classical ones.", "With a U the couplings and magnons may still be too strong. Classical spins order too low, which can hide that in the temperature.", "The remaining notes are on the crystal's structure and ground state.", "In our tests on five chlorides and bromides, the gap in r²SCAN with a U was up to 1.5 eV too narrow.", "r²SCAN+U+rVV10 can choose the wrong magnetic order, or give one to a crystal that really has none."], "caution": "Some of these results are doubtful; see the notes after them.", "structure": {"cell": {"a": 7.135, "c": 9.785}, "sites": [["K", "4d", 0, 0.5, 0.25], ["Mn", "2a", 0, 0, 0], ["Br", "8h", 0.2449, 0.2449, 0], ["Cl", "4e", 0, 0, 0.2331]], "relaxed_in": "r²SCAN+U+rVV10 (U = 1.7 eV on Mn)", "starting_structure": "a calculated one from the Alexandria database"}, "values": {"neel_temperature_K": null}, "ground_state": {"method": "r²SCAN+U+rVV10", "program": "dft", "energy_above_hull_meV_per_atom": 62, "magnetic_order": "antiferromagnetic"}, "notes_on_the_results": {"notes": ["The fit is too poor for any of the figures below to be given as a value. Such a misfit comes from couplings of more than two spins, from orbitals that are filled differently in different orders, or from longer couplings than could be fitted.", "They are fitted to E = −Σ J e·e over pairs of unit vectors, so a positive J favours parallel spins. There are 2 couplings, out to 7.1 Å, which take in those of longer bonds. The fit misses the energies by 0.42 meV per spin, where those energies span 6.9 meV per spin. The spins are Mn 3.0 μB, by the orders' net moments.", "The chief couplings in meV, each with the first atom's number of such neighbours and how their spins lie: Mn–Mn −0.47 (8 at 7.03 Å, half opposed), −1.20 (4 at 7.14 Å, opposed).", "All of one atom's couplings add up to: Mn +4.80 meV. In such a sum each counts as positive where it favours this order. In the model, parallel spins lie 6.7 meV per spin above this order, with the structure held.", "In the model this order is stable against every small turn, so no spiral, canting or other order lies lower.", "In a classical Monte Carlo (UppASD) it orders at 7.5 K, against 19 K in mean field. In one direction its order has next to no stiffness, since its layers or chains are hardly coupled or since couplings cancel, and a lone layer or chain of such spins never quite orders. So the Monte Carlo's figure is only an estimate: the temperature at which the order spreads across the finite sample that was simulated, or across one of its layers. Whether and where the real crystal orders would depend on its anisotropy and on quantum fluctuations, which are left out. The Curie–Weiss temperature is −33 K for these classical spins.", "Magnons, by UppASD's linear spin-wave theory without anisotropy: their band is 4.4 meV wide, and long waves travel at 3.4 km/s in the fastest direction. The long waves' speed in the slowest direction couldn't be settled."]}, "run_times": {"this_property": ["r²SCAN+U+rVV10 single point, 8 runs (spin-polarised): from 5 s (18 atoms, 32 k-points) to 90 s (36 atoms, 16 k-points) on 16 vCPUs, summing to 4.3 min.", "r²SCAN+U+rVV10 single point, 2 runs (18 atoms, 36 k-points, spin-polarised): 48 to 60 s each on 4 vCPUs (Intel Xeon).", "UppASD, classical Heisenberg Monte Carlo temperature scan with the model's ground state and spin waves (2 spins and 12 couplings per cell, supercells of some thousands of spins): 27 s on 16 vCPUs (AMD EPYC).", "Together these used 84 vCPU-minutes."]}}